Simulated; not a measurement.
{"formula": "MgHfCu2", "space_group": "P4/mmm", "property": "relaxed structure and formation energy", "method": {"name": "r²SCAN", "program": "dft", "known_error": "On alloys and other crystals with few anions or none in our tests, it missed measured formation enthalpies by 0.05 eV per atom and volumes by 1.5% on average. Its competing phases and elements may have used any of our builds. Put on one zero, their energies agreed within 0.13 meV per atom in nine of ten, but about one magnetic run in fifty ended in another state."}, "notes": ["A learned potential took the relaxation's first steps, and DFT finished it. No distortion of lower symmetry was looked for, except any that an order of spins or orbitals brings, so the crystal may be unstable against one.", "The values with spin–orbit coupling rest on a further run, with no atom moved and the spins started along c. All the others leave it out.", "The hull is built from a list of measured and predicted phases of these elements, in the same method. Most of those were relaxed by a learned potential and then loosely by DFT, which in a few left the potential's cell as it was.", "In our tests the cohesive energies of 22 transition metals missed by 0.4 eV per atom on average, and a compound carries its elements' errors in proportion.", "The states at the Fermi level are averaged over about 0.1 eV.", "The formation energy is relative to hcp Mg, hcp Hf and fcc Cu."], "caution": "Some of these results are doubtful; see the notes after them.", "values": {"formation_energy_eV_per_atom": -0.088, "energy_above_hull_meV_per_atom": 65, "cohesive_energy_eV_per_atom": 4.05, "band_gap_eV": 0.0, "states_at_fermi_level_per_eV_per_atom": 0.46, "unenhanced_sommerfeld_coefficient_mJ_per_K2_per_mol_of_atoms": 1.08, "density_g_per_cm3": 8.44, "volume_Å3_per_atom": 16.23, "magnetic_order": "ferromagnetic", "kind_of_order_is_decided_in_this_method": false, "net_moment_μB_per_formula_unit": 0.33, "formation_energy_with_spin_orbit_eV_per_atom": -0.09, "band_gap_with_spin_orbit_eV": 0.0, "states_at_fermi_level_with_spin_orbit_per_eV_per_atom": 0.46, "dimensions_of_bonding": 3, "is_polar": false, "nearest_neighbours_Å": {"Hf–Cu": 2.74, "Mg–Cu": 2.79}, "neighbours": {"Mg": "8 Cu at 2.79 Å, 4 Mg at 3.17 Å and 2 Hf at 3.22 Å", "Hf": "8 Cu at 2.74 Å, 4 Hf at 3.17 Å and 2 Mg at 3.22 Å", "Cu": "4 Hf at 2.74 Å, 4 Mg at 2.79 Å and 5 Cu (1 at 3.13 and 4 at 3.17 Å)"}, "lowest_mixture_of_other_formulas": [{"formula": "Hf7Cu10", "space_group": "Cmce", "share_of_atoms": 0.607, "formation_energy_eV_per_atom": -0.19, "structure_is_from": "the Materials Project"}, {"formula": "Mg2Cu", "space_group": "Fddd", "share_of_atoms": 0.357, "formation_energy_eV_per_atom": -0.095, "structure_is_from": "the Materials Project"}, {"formula": "MgCu2", "space_group": "Fd-3m", "share_of_atoms": 0.036, "formation_energy_eV_per_atom": -0.126, "structure_is_from": "the Materials Project"}], "energy_above_that_mixture_meV_per_atom": 65}, "structure": {"cell": {"a": 3.174, "c": 6.444}, "sites": [["Mg", "1a", 0, 0, 0], ["Hf", "1b", 0, 0, 0.5], ["Cu", "2h", 0.5, 0.5, 0.2568]], "relaxed_in": "r²SCAN", "before_relaxation": {"source": "a calculated one from the Open Quantum Materials Database", "space_group": "P4/mmm", "cell": {"a": 3.181, "c": 6.474}, "sites": [["Mg", "1a", 0, 0, 0], ["Hf", "1b", 0, 0, 0.5], ["Cu", "2h", 0.5, 0.5, 0.2556]]}}, "notes_on_the_results": {"notes": ["Another structure of this formula, one built by analogy with a form of HfCu₂Zn, in space group Fm-3m, lies 57 meV per atom below the crystal. That structure has a formation energy of −0.145 eV per atom and 15.6 Å³ per atom, and is listed with 4 atoms in its primitive cell. On its own mesh of k-points, that structure's gap is zero in r²SCAN.", "The magnetic order is undecided, since a rougher run with opposed spins, which are slight within the atomic spheres, ended near or below parallel spins and wasn't followed up. DFT often gives a metal weak moments that the real one lacks, so this one's may not be real."]}, "run_times": {"relaxation_and_ground_state": ["The learned potential PET-MAD, first guess at the structure, which DFT may not use (4 atoms): 11 s on 4 vCPUs (AMD EPYC).", "r²SCAN single point, 12 runs: from 8 s (4 atoms, 486 k-points, light settings) to 64 s (16 atoms, 128 k-points, spin-polarised, light settings) on 4 vCPUs (Intel Xeon), summing to 5.4 min.", "r²SCAN relaxation (4 atoms, 576 k-points, spin-polarised, 6 steps): 31 s on 4 vCPUs (Intel Xeon).", "r²SCAN relaxation, 4 runs (4 atoms, 3,150 k-points): from 8 s (spin-polarised, 2 steps) to 17 s (6 steps) on 16 vCPUs, summing to 52 s.", "r²SCAN single point with band energies (4 atoms, 3,150 k-points, bands at 306 k-points, spin-polarised): 20 s on 16 vCPUs (Intel Xeon).", "r²SCAN single point with density of states (4 atoms, 2,250 k-points, spin-polarised): 37 s on 4 vCPUs (Intel Xeon).", "r²SCAN+SOC single point with density of states (4 atoms, 2,250 k-points): 47 s on 16 vCPUs (Intel Xeon).", "Together these used 59 vCPU-minutes."]}}